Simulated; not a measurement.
{"formula": "Cs3HoEr2S6", "space_group": "C2/m", "property": "effective masses", "method": {"name": "r²SCAN+rVV10 without spin–orbit coupling or phonons, as the bare bands' conductivity masses, averaged over each edge's carriers at 300 K", "program": "Our DFT code and BoltzTraP2 26.3.1", "known_error": "We have no test with 4f electrons in the core, and in our tests against HSE06 with spin–orbit coupling, r²SCAN's mean masses were 8% off for the electrons of 12 semiconductors and 13% off for the holes of nine, which were mostly too light."}, "notes": ["A carrier's mass is the harmonic mean over directions.", "The distance to the next band is the least at one k-point, among the states within 0.1 eV of the edge.", "Real 4f levels, which are left out, can lie within the gap, and then take the place of a band edge.", "Coordinates of k are in the reciprocal axes of the conventional cell.", "The remaining notes are on the crystal's structure and ground state.", "Ho and Er are calculated as trivalent, with their 4f electrons held in the core, so those moments and levels are left out. Their PAW files are pslibrary's, regenerated with an added f projector that was set by agreement with VASP.", "The gap in r²SCAN+rVV10 is usually too narrow, but the 4f levels that are left out, above all Pr's and Tb's, can really lie inside a wide gap, and make the real one narrower still."], "values": {"electron_mass_mₑ": 0.46, "electron_masses_by_direction_mₑ": {"along a": 0.43, "along b": 0.43, "normal to the ab plane": 0.55}, "electron_density_of_states_mass_mₑ": 1.1, "effective_density_of_conduction_states_at_300_K_per_cm3": 3e+19, "conduction_bottom_at": "zone-boundary point k = (0.5, 0.5, −0.5)", "distance_to_the_next_conduction_band_eV": 0.61, "hole_mass_mₑ": 0.96, "hole_masses_by_direction_mₑ": {"along a": 0.68, "along b": 0.68, "normal to the ab plane": 5.0}, "hole_density_of_states_mass_mₑ": 1.9, "effective_density_of_valence_states_at_300_K_per_cm3": 6.4e+19, "valence_top_at": "Γ", "distance_to_the_next_valence_band_eV": 0.0}, "structure": {"cell": {"a": 6.964, "b": 12.062, "c": 8.34, "beta": 106.16}, "sites": [["Cs", "2a", 0, 0, 0], ["Cs", "4g", 0, 0.3335, 0], ["Ho", "2d", 0, 0.5, 0.5], ["Er", "4h", 0, 0.1667, 0.5], ["S", "4i", 0.226, 0, 0.6815], ["S", "8j", 0.2277, 0.3328, 0.6816]], "relaxed_in": "r²SCAN+rVV10", "starting_structure": "a calculated one from the Alexandria database"}, "ground_state": {"method": "r²SCAN+rVV10", "program": "our DFT code", "energy_above_hull_meV_per_atom": 3, "magnetic_order_without_4f_moments": "none"}, "notes_on_the_results": {"notes": ["Two bands meet at the valence top, to within 5 meV."]}, "run_times": {"this_property": ["Our DFT code, r²SCAN+rVV10 single point with band energies, 6 runs (12 atoms, 30 k-points): from 11 s (bands at 55 k-points) to 21 s (bands at 320 k-points) on 16 vCPUs (Intel Xeon), summing to 1.7 min.", "BoltzTraP2, band interpolation and Boltzmann transport (12 atoms, 6 bands, 610 irreducible k-points): 26 s on 4 vCPUs (AMD EPYC).", "Together these used 29 vCPU-minutes."]}}